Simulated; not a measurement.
{"formula": "GdBiO3", "space_group": "Cm", "property": "phonon spectrum", "method": {"name": "harmonic phonons by finite displacements in r²SCAN", "program": "Our DFT code for the forces and phonopy 4.13 for the interpolation, with our own scripts for the force constants and sums", "known_error": "In our tests of r²SCAN, 11 of 136 crystals with a measured structure had an imaginary mode, and in 7 crystals whose lowest mode was at 20i to 73i cm⁻¹, VASP's lay within 9 cm⁻¹ of it."}, "notes": ["The force constants are from frozen waves at 6 distinct wavevectors, on a superlattice that is at least 8 Å across.", "The LO–TO splitting is from Born charges and ε∞ found by perturbation theory in our DFT code with PBEsol, on the crystal as relaxed in PBEsol, so the longitudinal modes and the highest frequency are less sure than the rest.", "The optical frequencies at Γ are without the shift of the longitudinal modes.", "The zone's boundary is listed only where a wave doubles the cell.", "The dispersion's lines are in the reciprocal axes of the conventional cell, and run from Γ up to the wave that doubles the primitive cell. A point with * is interpolated, which is least sure for the lowest branches, and can make a real mode imaginary. At ζ = 0 the longitudinal modes have their shift for that direction. On a superlattice under 10 Å across, a low mode with * can be off by half or more, as one was in our test of HfVGe.", "A negative frequency is an imaginary one.", "Wavevectors q are in the reciprocal axes of the conventional cell.", "The vibrations are calculated without spin–orbit coupling, which can shift them with such heavy atoms.", "The remaining notes are on the crystal's structure and ground state.", "With spin–orbit coupling a gap in r²SCAN is usually too narrow, so it needn't be nearer the real one than the gap without.", "r²SCAN can choose the wrong magnetic order, or give one to a crystal that really has none."], "caution": "Some of these results are doubtful; see the notes after them.", "structure": {"cell": {"a": 8.934, "b": 8.694, "c": 4.452, "beta": 89.48}, "sites": [["Gd", "4b", 0, 0.2441, 0], ["Bi", "2a", 0.1872, 0, 0.5162], ["Bi", "2a", 0.7133, 0, 0.64], ["O", "2a", 0.1074, 0, 0.9812], ["O", "2a", 0.4974, 0, 0.856], ["O", "4b", 0.0345, 0.1859, 0.4924], ["O", "4b", 0.2593, 0.3202, 0.9395]], "relaxed_in": "r²SCAN", "starting_structure": "a calculated one from the Alexandria database"}, "values": {"has_imaginary_modes": true, "most_imaginary_frequency_cm-1": -15, "most_imaginary_at": "q = (0, 0, 1/2)", "highest_frequency_cm-1": 619, "optical_frequencies_at_gamma_cm-1": [49, 55, 78, 91, 110, 118, 140, 146, 154, 169, 197, 208, 219, 246, 303, 353, 379, 390, 392, 425, 434, 469, 475, 481, 525, 572, 585], "highest_longitudinal_frequency_at_gamma_cm-1": 619, "frequencies_at_zone_boundary_cm-1": {"q = (0, 0, 1/2)": [-15, 44, 57, 66, 78, 80, 98, 126, 127, 163, 170, 176, 176, 204, 217, 228, 238, 305, 369, 384, 385, 406, 422, 434, 451, 498, 538, 563, 595, 607], "q = (1, 0, 0)": [30, 40, 61, 66, 72, 72, 83, 117, 121, 131, 142, 143, 167, 189, 196, 249, 268, 298, 354, 358, 380, 433, 437, 470, 470, 486, 489, 552, 568, 610], "q = (1, 0, 1/2)": [36, 58, 65, 75, 81, 89, 104, 110, 134, 145, 168, 174, 180, 196, 206, 217, 256, 298, 350, 374, 421, 422, 433, 440, 460, 495, 538, 568, 594, 609], "q = (1/2, 1/2, 0)": [36, 41, 46, 57, 61, 81, 96, 111, 124, 130, 140, 156, 179, 197, 206, 224, 266, 296, 347, 382, 392, 425, 430, 458, 473, 484, 526, 533, 577, 609], "q = (1/2, 1/2, 1/2)": [43, 48, 54, 61, 78, 88, 114, 128, 134, 150, 167, 175, 178, 191, 212, 220, 267, 284, 369, 377, 402, 414, 433, 438, 451, 493, 550, 565, 593, 606]}, "dispersion_cm-1": {"(ζ, 0, 0)": {"ζ = 0": [0, 0, 0, 49, 57, 78, 91, 110, 118, 141, 146, 154, 169, 201, 208, 230, 261, 307, 364, 379, 392, 405, 434, 469, 475, 481, 497, 537, 585, 600], "ζ = 1/2*": [21, 27, 51, 57, 65, 80, 83, 118, 118, 137, 142, 157, 157, 199, 205, 234, 262, 305, 359, 365, 388, 418, 435, 471, 482, 483, 487, 540, 576, 608], "ζ = 1": [30, 40, 61, 66, 72, 72, 83, 117, 121, 131, 142, 143, 167, 189, 196, 249, 268, 298, 354, 358, 380, 433, 437, 470, 470, 486, 489, 552, 568, 610]}, "(0, ζ, 0)": {"ζ = 0": [0, 0, 0, 49, 55, 78, 102, 114, 118, 140, 148, 154, 197, 199, 210, 219, 246, 303, 353, 388, 390, 425, 429, 457, 474, 481, 525, 543, 572, 603], "ζ = 1/2*": [32, 37, 55, 57, 61, 78, 97, 110, 123, 128, 136, 159, 181, 188, 204, 237, 268, 290, 344, 382, 393, 430, 435, 457, 470, 483, 524, 541, 573, 609], "ζ = 1": [30, 40, 61, 66, 72, 72, 83, 117, 121, 131, 142, 143, 167, 189, 196, 249, 268, 298, 354, 358, 380, 433, 437, 470, 470, 486, 489, 552, 568, 610]}, "(0, 0, ζ)": {"ζ = 0": [0, 0, 0, 49, 56, 84, 91, 110, 118, 140, 146, 154, 169, 198, 208, 219, 272, 316, 379, 389, 392, 424, 434, 460, 469, 475, 511, 528, 585, 603], "ζ = 1/4*": [28, 30, 54, 56, 65, 77, 91, 124, 129, 153, 154, 165, 166, 200, 219, 220, 258, 310, 374, 386, 389, 413, 423, 448, 462, 492, 525, 543, 594, 600], "ζ = 1/2": [-15, 44, 57, 66, 78, 80, 98, 126, 127, 163, 170, 176, 176, 204, 217, 228, 238, 305, 369, 384, 385, 406, 422, 434, 451, 498, 538, 563, 595, 607]}}, "density_of_states": {"bin_width_cm-1": 40, "percent_of_modes": [4, 14, 8, 12, 9, 7, 3, 3, 1, 8, 8, 6, 4, 5, 5, 3], "percent_imaginary": "<0.1"}, "mean_frequency_cm-1": null, "zero_point_energy_meV_per_atom": null, "vibrational_entropy_J_per_K_mol_atoms": null, "isochoric_heat_capacity_J_per_K_mol_atoms": null}, "ground_state": {"method": "r²SCAN", "program": "our DFT code", "energy_above_hull_meV_per_atom": 72, "magnetic_order": "antiferromagnetic"}, "notes_on_the_results": {"notes": ["There are imaginary modes at 1 of the 6 wavevectors that were calculated. The lowest calculated mode is 15i cm⁻¹ at q = (0, 0, 1/2). It has 56% of its kinetic energy on Bi and 40% on O. O moves furthest. So the crystal would probably distort at 0 K, unless zero-point motion prevents it. Heat can make such a structure stable, which harmonic phonons can't show.", "The sums over the modes don't count as values, since they need every mode to be real. With every imaginary mode taken as a real one of the same size, the sums over the zone give a mean frequency of 272 cm⁻¹, a zero-point energy of 50.7 meV per atom, and at 298 K an entropy of 27.7 and a heat capacity of 20.9 J/(K·mol of atoms). The lowest gap in the spectrum runs from 334 to 344 cm⁻¹.", "The forces are those of its calculated antiferromagnetic order at 0 K.", "The remaining notes are on the crystal's structure and ground state.", "Without spin–orbit coupling, a wide gap in r²SCAN of an oxide of Bi is typically within about 10% of the measured edge of absorption."]}, "run_times": {"this_property": ["Our DFT code, r²SCAN single point, 148 runs (spin-polarised): from 13 s (20 atoms, 48 k-points) to 1.8 min (40 atoms, 24 k-points) on 16 vCPUs (AMD EPYC), summing to 1.7 h.", "Our DFT code, PBEsol single point (20 atoms, 30 k-points, spin-polarised): 23 s on 4 vCPUs (AMD EPYC).", "Our DFT code, PBEsol single point (20 atoms, 108 k-points, spin-polarised): 20 s on 16 vCPUs (AMD EPYC).", "Our DFT code, PBEsol relaxation (20 atoms, 30 k-points, spin-polarised, 6 steps): 16 s on 16 vCPUs (AMD EPYC).", "Our DFT code, PBEsol single point with band energies, 4 runs (20 atoms, 108 k-points, spin-polarised): from 22 s (bands at 15 k-points) to 41 s (bands at 77 k-points) on 16 vCPUs (AMD EPYC), summing to 2.1 min.", "Our DFT code, PBEsol DFPT permittivity and Born charges with their ground state (20 atoms, 48 k-points, 288-point k-mesh for the field's response in a reduced basis, spin-polarised): 5.2 min on 16 vCPUs (AMD EPYC).", "phonopy, phonon spectrum and thermal properties from given force constants (10 atoms): 3 s on 4 vCPUs (Intel Xeon).", "phonopy, phonon density of states from given force constants (10 atoms): 2 s on 4 vCPUs (Intel Xeon).", "phonopy, phonon dispersion from given force constants (10 atoms): 2 s on 4 vCPUs (Intel Xeon).", "Together these used 30 vCPU-hours."]}}